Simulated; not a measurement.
{"formula": "Cu7Ge3", "space_group": "C2/m", "property": "plasma frequency and Fermi velocity", "method": {"name": "r²SCAN", "program": "The DFT code and BoltzTraP2 26.3.1", "known_error": "In our tests on 28 metals, its plasma frequencies missed the measured ones by 13% in the median and were mostly too high, most of all in the magnets Fe and FeSn, at 1.7 and 2.6 times the measured."}, "notes": ["BoltzTraP2 interpolated the bands from 9967 irreducible k-points. The sums over the Fermi surface are at 300 K, without spin–orbit coupling. The plasma frequency is Drude's, unscreened. All electrons are taken to have one mean free path λ, which isn't calculated. Correlations that make electrons heavier are left out."], "values": {"plasma_frequency_eV": 7.02, "rms_fermi_velocity_1e5_m_per_s": 9.08, "resistivity_times_mean_free_path_1e-16_ohm_m2": 9.4, "lowest_plasma_frequency_eV": 6.5, "highest_plasma_frequency_eV": 7.34, "resistivity_times_mean_free_path_along_best_axis_1e-16_ohm_m2": 8.81, "resistivity_times_mean_free_path_along_worst_axis_1e-16_ohm_m2": 10.8}, "structure": {"cell": {"a": 13.433, "b": 3.686, "c": 5.265, "beta": 101.75}, "sites": [["Cu", "2a", 0, 0, 0], ["Cu", "4i", 0.2014, 0, 0.6089], ["Cu", "4i", 0.3992, 0, 0.1937], ["Cu", "4i", 0.4042, 0, 0.6947], ["Ge", "2c", 0, 0, 0.5], ["Ge", "4i", 0.1935, 0, 0.1203]], "relaxed_in": "r²SCAN", "starting_structure": "a calculated one from the Alexandria database"}, "ground_state": {"method": "r²SCAN", "program": "dft", "energy_above_hull_meV_per_atom": 87, "magnetic_order": "none"}, "notes_on_the_results": {"notes": ["The plasma frequency is 7.34 eV along b, 7.20 at 18° from c and 6.50 at 18° from the normal to the bc plane, with a root mean square of 7.02. On their own k-mesh, these sums have 0.29 states per eV and atom at the Fermi level.", "The resistivity times λ is 8.81 × 10⁻¹⁶ Ω m² at 15° from c, 8.87 along b and 10.8 at 15° from the normal to the bc plane, with a harmonic mean of 9.40."]}, "run_times": {"this_property": ["r²SCAN single point with band energies, 23 runs (10 atoms, 405 k-points): from 11 s (bands at 181 k-points) to 64 s (bands at 825 k-points) on 16 vCPUs (AMD EPYC), summing to 10 min.", "BoltzTraP2, band interpolation and Boltzmann transport, 3 runs (10 atoms, 6 bands): from 10 s (181 irreducible k-points) to 15 s (1,278 irreducible k-points) on 4 vCPUs (AMD EPYC), summing to 38 s.", "BoltzTraP2, band interpolation and Boltzmann transport, 2 runs (10 atoms, 6 bands): 31 s (3,302 irreducible k-points) and 6.5 min (9,967 irreducible k-points) on 32 vCPUs.", "Together these used 6.5 vCPU-hours."]}}